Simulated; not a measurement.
{"formula": "Li4BiMnO6", "space_group": "C2", "property": "Bader charges", "method": {"name": "r²SCAN+U (U = 1.7 eV on Mn), with Bader's analysis of the density", "program": "our DFT code", "known_error": "In our tests on over 100 crystals, our DFT code's and VASP's mean charges of an element differed by 0.01 e in the median, and by about 0.3 e at most, in perchlorates, where our DFT code's match a calculation with all the electrons."}, "notes": ["Sites are numbered by element in the order of the structure's list, and are given only where an element's atoms differ by 0.05 e or more.", "A Bader charge is not an oxidation state: in a salt it's usually smaller, and in an alloy it also counts how the atoms share the space.", "Our own script averages the atoms' charges, and gives any maximum of the density on a bond between two like atoms of a non-metal or metalloid to those atoms.", "The values leave out spin–orbit coupling.", "The remaining notes are on the crystal's structure and ground state.", "In our tests on oxides, the gap in r²SCAN with a U missed measured ones by 0.5 eV on average, and was about as often too wide as too narrow.", "r²SCAN+U can choose the wrong magnetic order, or give one to a crystal that really has none."], "values": {"mean_charges_e": {"Li": 0.91, "Bi": 2.53, "Mn": 1.8, "O": -1.33}, "charges_of_unlike_sites_e": {"O1": -1.3, "O2": -1.36, "O3": -1.31}, "mean_basin_volumes_Å3": {"Li": 3.1, "Bi": 12.1, "Mn": 7.7, "O": 14.2}}, "structure": {"cell": {"a": 5.19, "b": 9.258, "c": 5.145, "beta": 107.85}, "sites": [["Li", "2a", 0, 0, 0], ["Li", "2a", 0, 0.3094, 0], ["Li", "2a", 0, 0.6696, 0], ["Li", "2b", 0, 0.1573, 0.5], ["Bi", "2b", 0, 0.4927, 0.5], ["Mn", "2b", 0, 0.8232, 0.5], ["O", "4c", 0.2344, 0.8266, 0.2765], ["O", "4c", 0.2357, 0.6556, 0.7431], ["O", "4c", 0.2492, 0.4779, 0.2552]], "relaxed_in": "r²SCAN+U (U = 1.7 eV on Mn)", "starting_structure": "a calculated one from the Open Quantum Materials Database"}, "ground_state": {"method": "r²SCAN+U", "program": "our DFT code", "energy_above_hull_meV_per_atom": 88, "magnetic_order": "antiferromagnetic"}, "run_times": {"this_property": ["Our DFT code, r²SCAN+U single point with Bader charges (24 atoms, 168 k-points, spin-polarised): 63 s on 16 vCPUs (Intel Xeon)."]}}